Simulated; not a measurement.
{"formula": "SiB3", "space_group": "Imma", "property": "lattice thermal conductivity", "of": {"temperature_K": 600}, "method": {"name": "the phonons' Boltzmann equation with three-phonon, four-phonon and isotope scattering, and wave-like tunnelling between branches, on forces from r²SCAN", "program": "The DFT code, phono3py 4.13 and FourPhonon 1.3, with our own scripts for the force constants", "known_error": "In our test of r²SCAN near 300 K on 44 crystals that are bonded in three dimensions, it lay typically 13% above single crystals' measured values and 50% above polycrystals', and one in ten was off by a factor of 2."}, "notes": ["The conductivity is a mean over directions, for the perfect lattice as it is at 0 K, whether or not that survives to this temperature.", "The force constants were fitted to the forces in 46 randomly displaced supercells, with Born charges found by perturbation theory with r²SCAN.", "The strongest bonds set the cubic forces' share, which says little of a loosely held atom.", "The carriers' medians are weighted by the heat that each mode carries, and that of the free path needn't be the product of the other two. These medians follow whichever modes still carry the heat, so more scattering can raise them.", "Branches are counted from the lowest at each wavevector.", "The phonons' mesh has 150 wavevectors, and a listed mode's share of the heat is that of all its equivalent wavevectors together. The modes nearest Γ also stand for the longer waves that the mesh misses, so their shares, and those of the lowest frequencies, depend on the mesh.", "Tunnelling between branches is in the conductivity, and is left out of the shares of the heat and of the medians. Tunnelling isn't calculated again for any figure in grains, with one isotope or without four-phonon scattering.", "The grains' walls are taken to scatter every phonon.", "Wavevectors q are in the reciprocal axes of the conventional cell.", "The remaining notes are on the crystal's structure and ground state.", "The gap in r²SCAN is typically 20 to 30% too narrow, by our tests."], "structure": {"cell": {"a": 8.364, "b": 12.555, "c": 6.205}, "sites": [["Si", "8h", 0, 0.1546, 0.0025], ["Si", "8i", 0.2315, 0.25, 0.5637], ["B", "8h", 0, 0.0691, 0.7287], ["B", "8h", 0, 0.0744, 0.2764], ["B", "16j", 0.1107, 0.1126, 0.5027], ["B", "16j", 0.1749, 0.0016, 0.3447]], "relaxed_in": "r²SCAN", "starting_structure": "a calculated one from the Materials Project"}, "values": {"conductivity_W_per_m_K": 18, "conductivity_by_axis_W_per_m_K": {"a": 18, "b": 16, "c": 22}, "isotopically_pure_conductivity_W_per_m_K": 19, "conductivity_in_100_nm_grains_W_per_m_K": 9.8, "lattice_thermal_diffusivity_mm2_per_s": 5.5, "isochoric_heat_capacity_MJ_per_m3_K": 3.35, "heat_carriers": {"median_free_path_nm": 86, "median_speed_km_per_s": 6.5, "median_lifetime_ps": 12, "percent_of_heat_capacity_that_carries_half_the_heat": 0.4}, "frequency_below_which_heat_is_carried_cm-1": {"50%": 125, "90%": 376}, "percent_of_heat_by_frequency_cm-1": {"0 to 100": 38, "100 to 150": 22, "150 to 200": 13, "200 to 250": 7, "250 to 300": 4, "300 to 350": 5, "350 to 400": 4, "400 to 450": 4, "over 450": 4}, "percent_of_heat_by_branch": {"1": 29, "2": 28, "3": 15, "4": 0, "5": 0, "6": 1, "7 to 96": 27}, "modes_that_carry_the_most_heat": [{"branch": 1, "at": "q = (0, 0, 1/5)", "equivalent_wavevectors": 2, "frequency_cm-1": 77, "speed_km_per_s": 7.1, "lifetime_ps": 58, "percent_of_heat": 6.3}, {"branch": 1, "at": "q = (0, 1/3, 0)", "equivalent_wavevectors": 2, "frequency_cm-1": 61, "speed_km_per_s": 6.6, "lifetime_ps": 84, "percent_of_heat": 6.2}, {"branch": 2, "at": "q = (1/5, 0, 0)", "equivalent_wavevectors": 2, "frequency_cm-1": 60, "speed_km_per_s": 7.3, "lifetime_ps": 82, "percent_of_heat": 6.2}, {"branch": 1, "at": "q = (1/5, 1/3, 0)", "equivalent_wavevectors": 4, "frequency_cm-1": 84, "speed_km_per_s": 6.5, "lifetime_ps": 47, "percent_of_heat": 5.7}, {"branch": 3, "at": "q = (0, 0, 1/5)", "equivalent_wavevectors": 2, "frequency_cm-1": 125, "speed_km_per_s": 9.9, "lifetime_ps": 21, "percent_of_heat": 4.3}, {"branch": 2, "at": "q = (0, 0, 1/5)", "equivalent_wavevectors": 2, "frequency_cm-1": 79, "speed_km_per_s": 6.8, "lifetime_ps": 37, "percent_of_heat": 3.7}, {"branch": 2, "at": "q = (1/5, 1/3, 1/5)", "equivalent_wavevectors": 8, "frequency_cm-1": 116, "speed_km_per_s": 6.1, "lifetime_ps": 15, "percent_of_heat": 3.1}, {"branch": 3, "at": "q = (0, 1/3, 1/5)", "equivalent_wavevectors": 4, "frequency_cm-1": 161, "speed_km_per_s": 10, "lifetime_ps": 8.0, "percent_of_heat": 2.8}], "heat_capacity_weighted_anharmonic_linewidth_percent_of_frequency": 0.91, "cubic_forces_at_classical_thermal_displacements_percent_of_harmonic": 18, "four_phonon_percent_of_heat_carrying_phonons_scattering": 8, "tunnelling_percent_of_conductivity": 4}, "ground_state": {"method": "r²SCAN", "program": "dft", "energy_above_hull_meV_per_atom": 0, "magnetic_order": "none"}, "notes_on_the_results": {"notes": ["The conductivity would be 14% higher without four-phonon scattering, and 1% lower in the relaxation-time approximation.", "Our own correction for the longest sound waves, which phono3py's mesh samples poorly, gives 21% of the conductivity.", "A separate calculation of its harmonic spectrum, by frozen waves, found no imaginary mode at its own wavevectors."]}, "run_times": {"this_property": ["Drawing of randomly displaced supercells: 2 s on 4 vCPUs (AMD EPYC).", "r²SCAN single point, 5 runs: from 3 s (96 atoms, 18 k-points) to 5 s (160 atoms, 12 k-points) on one H100 GPU, summing to 19 s.", "r²SCAN single point, 38 runs: from 5 s (96 atoms, 4 k-points) to 42 s (160 atoms, 12 k-points) on 16 vCPUs, summing to 11 min.", "r²SCAN single point, 7 runs: from 49 s (128 atoms, 4 k-points) to 5.5 min (160 atoms, 2×2×2 k-mesh) on 4 vCPUs (Intel Xeon), summing to 17 min.", "r²SCAN DFPT permittivity and Born charges with their ground state (32 atoms, 72 k-points, 192-point k-mesh for the field's response in a reduced basis): 2.2 min on 16 vCPUs (AMD EPYC).", "phono3py and FourPhonon, phonon Boltzmann transport with three-phonon scattering and randomly sampled four-phonon processes, after a fit of force constants to given forces (32 atoms, 150 three-phonon q-points): 5.9 min on 16 vCPUs (AMD EPYC).", "Together these used 6.2 vCPU-hours and 19 s of an H100."]}}